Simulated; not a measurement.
{"formula": "C14H15N3O", "space_group": "P2_1", "property": "refractive index and optical absorption", "method": {"name": "r²SCAN+rVV10 by independent particles, moved to HSE06's gap, without excitons, local fields, phonons or spin–orbit coupling", "program": "dft", "known_error": "In our tests on three crystals of molecules or rare-gas atoms the refractive index was 6 to 9% too high, partly because their relaxed cells are denser than the measured ones."}, "notes": ["Local fields, which are strong in a molecule or a molecular ion, would lower the index most along its bonds, and can halve the birefringence, though they hardly changed a carbonate's.", "The onsets rest on HSE06's gap, which is too narrow in such crystals, and leave out excitons, which lower a real edge and so take back much of that error, or reverse it. In our two tests, that gap lay 0.3 and 0.4 eV above the measured edge of absorption.", "The remaining notes are on the crystal's structure and ground state.", "In a crystal of molecules, the gap in r²SCAN+rVV10 was typically 35 to 45% narrower than by G₀W₀ in our tests."], "structure": {"cell": {"a": 4.554, "b": 23.707, "c": 5.616, "beta": 106.26}, "sites": [["C", "2a", -0.0057, 0, 0.4592], ["C", "2a", 0.1432, 0.2615, 0.6421], ["C", "2a", 0.1654, 0.9346, 0.8122], ["C", "2a", 0.1956, 0.2338, 0.8686], ["C", "2a", 0.2333, 0.5472, 0.5711], ["C", "2a", 0.2382, 0.582, 0.3721], ["C", "2a", 0.309, 0.3097, 0.6221], ["C", "2a", 0.2945, 0.8831, 0.2025], ["C", "2a", 0.3258, 0.128, 0.3616], ["C", "2a", 0.4523, 0.5563, 0.7965], ["C", "2a", 0.4144, 0.2548, 0.0742], ["C", "2a", 0.4209, 0.8032, 0.9458], ["C", "2a", 0.4627, 0.6232, 0.4063], ["C", "2a", 0.4708, 0.8309, 0.1717], ["H", "2a", 0.0272, 0.7455, 0.5197], ["H", "2a", 0.0209, 0.4814, 0.7224], ["H", "2a", 0.0675, 0.5775, 0.1936], ["H", "2a", 0.0685, 0.1959, 0.8842], ["H", "2a", 0.1518, 0.4029, 0.0291], ["H", "2a", 0.17, 0.8746, 0.3391], ["H", "2a", 0.2272, 0.0158, 0.5353], ["H", "2a", 0.1426, 0.159, 0.3304], ["H", "2a", 0.2761, 0.4563, 0.3457], ["H", "2a", 0.2693, 0.3309, 0.4443], ["H", "2a", 0.2512, 0.8195, 0.7847], ["H", "2a", 0.4539, 0.5299, 0.9555], ["H", "2a", 0.4775, 0.6507, 0.256], ["H", "2a", 0.4582, 0.9168, 0.279], ["H", "2a", 0.456, 0.2339, 0.252], ["O", "2a", 0.4416, 0.9405, 0.8255], ["N", "2a", 0.0626, 0.4581, 0.3697], ["N", "2a", 0.0741, 0.9029, -0.02], ["N", "2a", 0.3302, 0.0958, 0.1681]], "relaxed_in": "r²SCAN+rVV10", "starting_structure": "a measured one from the Crystallography Open Database"}, "values": {"refractive_index_at_long_wavelengths": 1.74, "electronic_permittivity": 3.01, "refractive_index_at_589_nm": 1.77, "refractive_index_at_589_nm_by_polarisation": {"at 23° from a": 1.69, "along b": 1.75, "at 40° from c": 1.86}, "birefringence_at_long_wavelengths": 0.153, "birefringence_at_589_nm": 0.169, "abbe_number": 30, "onset_of_direct_absorption_at_1_per_μm_eV": 5.15, "onset_above_band_gap_eV": 0.71, "onset_of_direct_absorption_at_10_per_μm_eV": 5.59, "direct_absorption_at_589_nm_per_μm": 0, "efficiency_of_an_ideal_solar_cell_0.5_μm_thick_by_direct_absorption_percent": 0.0}, "ground_state": {"method": "r²SCAN+rVV10", "program": "dft", "energy_above_hull_meV_per_atom": 157, "magnetic_order": "none"}, "notes_on_the_results": {"notes": ["Every transition is moved up by 1.04 eV, which makes the least direct gap 4.53 eV, as in HSE06. The band gap in HSE06 is 4.44 eV, and without phonons nothing is absorbed between the two.", "The transition across r²SCAN+rVV10's least direct gap, at Γ, is weak: its Kane energy 2|p|²/m is 0.06 eV, as a mean over polarisations. Several states lie at each end, and the Kane energy is summed over those at one end. The first transition at that point whose mean Kane energy is 1 eV or more lies 1.19 eV higher.", "Direct absorption that is under 1 per μm, but can still matter in a thick piece, begins at the least direct gap of 4.53 eV.", "The polarisations' onsets lie close together: their spread, from where one reaches 1 per μm to where all do, is 0.08 eV.", "Up to 12 eV, the mean ε₂, smoothed by 0.1 eV, has peaks of 5.7 at 6.3 eV and 1.1 at 8.0 eV."]}, "run_times": {"this_property": ["HSE06 single point with band energies (66 atoms, 12 k-points, bands at 6 k-points): 68 s on 16 vCPUs (Intel Xeon).", "r²SCAN+rVV10 single point with independent-particle optics (66 atoms, 30 k-points, 241 bands, k·p interpolation between the k-points): 91 s on 16 vCPUs (Intel Xeon).", "r²SCAN+rVV10 single point with independent-particle optics (66 atoms, 30 k-points, 1 k-point for the optics, 90 empty bands): 62 s on 16 vCPUs (Intel Xeon).", "Together these used 59 vCPU-minutes."]}}